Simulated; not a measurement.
{"material": "CaCo2Si2", "structure_type": "space group I4/mmm", "space_group": "I4/mmm (139)", "method": "Plane-wave PAW DFT, on a perfect, fully ordered crystal. r²SCAN, PBEsol and RPBE each relaxed it at 0 K within its space group, and searched its primitive cell for a lower electronic or magnetic state. Each keeps its own lattice. The main method is r²SCAN, whose lattice and moments any further method takes, with no such search. Spin–orbit coupling is left out unless it's named. The linearised Boltzmann equation was solved with harmonic phonons and their couplings from density-functional perturbation theory. It leaves out thermal expansion, anharmonicity, defects, and scattering by other electrons or by spins. A mean resistivity is that of the mean conductivity. A mean free path is the Fermi surface's ρλ over the resistivity, unless it's weighted by the current.", "lab_check": "This method missed its lab check. At room temperature the main method differed from the measured phonon-limited resistivities of 10 compounds by a factor of 1.6 on average (7 too low). Studies of one compound can differ by 70%. It differed from 16 less certain values, most of which include defects' resistance, by a factor of 1.9 on average (15 too low).", "conventional_cell_by_method": {"r²SCAN": {"a_A": 3.8656, "c_A": 9.8806}, "PBEsol": {"a_A": 3.8451, "c_A": 9.81}, "RPBE": {"a_A": 3.9273, "c_A": 10.0031}}, "primitive_cell_in_r²SCAN": {"vectors_A": [[-1.9328, 1.9328, 4.9403], [1.9328, -1.9328, 4.9403], [1.9328, 1.9328, -4.9403]], "fractional_sites": [["Ca", 0.0, 0.0, 0.0], ["Co", 0.75, 0.25, 0.5], ["Co", 0.25, 0.75, 0.5], ["Si", 0.3663, 0.3663, 0.0], ["Si", 0.6337, 0.6337, 0.0]]}, "by_method": {"r²SCAN": {"resistivity_uohm_cm": {"295 K": {"along a": 13.9, "along c": 8.27, "mean": 11.3}, "373 K": {"along a": 18.4, "along c": 11.0, "mean": 15.0}, "673 K": {"along a": 35.1, "along c": 21.4, "mean": 28.9}}, "at_295_K": {"mean_free_path_nm": {"along a": 13.6, "along c": 15.4}, "current_weighted_mean_free_path_nm": {"along a": 14.4, "along c": 16.0}}, "on_the_0_K_Fermi_surface": {"electron_phonon_coupling": 0.18, "transport_coupling": {"along a": 0.184, "along c": 0.189}, "log_mean_phonon_meV": 27.4, "squared_plasma_energy_eV2": {"along a": 13.6, "along c": 23.8}}}, "PBEsol": {"resistivity_uohm_cm": {"295 K": {"along a": 13.8, "along c": 8.56, "mean": 11.5}, "373 K": {"along a": 18.4, "along c": 11.4, "mean": 15.2}, "673 K": {"along a": 35.8, "along c": 21.9, "mean": 29.5}}, "at_295_K": {"mean_free_path_nm": {"along a": 12.4, "along c": 13.8}, "current_weighted_mean_free_path_nm": {"along a": 13.4, "along c": 14.5}}, "on_the_0_K_Fermi_surface": {"electron_phonon_coupling": 0.178, "transport_coupling": {"along a": 0.183, "along c": 0.19}, "log_mean_phonon_meV": 26.7, "squared_plasma_energy_eV2": {"along a": 13.5, "along c": 23.2}}}, "RPBE": {"resistivity_uohm_cm": {"295 K": {"along a": 14.9, "along c": 9.71, "mean": 12.6}, "373 K": {"along a": 19.7, "along c": 12.8, "mean": 16.7}, "673 K": {"along a": 38.6, "along c": 24.8, "mean": 32.5}}, "at_295_K": {"mean_free_path_nm": {"along a": 11.9, "along c": 13.2}, "current_weighted_mean_free_path_nm": {"along a": 12.8, "along c": 13.8}}, "on_the_0_K_Fermi_surface": {"electron_phonon_coupling": 0.176, "transport_coupling": {"along a": 0.18, "along c": 0.191}, "log_mean_phonon_meV": 25.3, "squared_plasma_energy_eV2": {"along a": 12.4, "along c": 20.8}}}}, "mean_resistivity_at_295_K": {"range_across_methods_as_percent_of_their_mean": 11.0, "over_copper's_in_the_same_functional": {"r²SCAN": 6.83, "PBEsol": 7.07, "RPBE": 6.77}}, "convergence_in_r²SCAN_at_295_K": {"meshes": {"electrons": [20, 20, 20], "phonons": [4, 4, 4], "scattering": [16, 16, 16]}, "compared_with": "only a scattering mesh of half the divisions", "largest_change_of_the_resistivity_along_an_axis_percent": -0.2}, "run_times": ["r²SCAN relaxation of the crystal, with a search for lower electronic states, in the DFT code (5 atoms): 440 s on 32 vCPUs (AMD EPYC 9755).", "PBEsol relaxation of the crystal, with a search for lower electronic states, in the DFT code (5 atoms): 114 s on 32 vCPUs (AMD EPYC).", "RPBE relaxation of the crystal, with a search for lower electronic states, in the DFT code (5 atoms): 210 s on 32 vCPUs (AMD EPYC 9755).", "r²SCAN phonons and phonon-limited resistivity, in the DFT code, 2 runs (5 atoms): 118 to 129 s each on one H100.", "PBEsol phonons and phonon-limited resistivity, in the DFT code, 2 runs (5 atoms): 88 to 116 s each on one H100.", "RPBE phonons and phonon-limited resistivity, in the DFT code, 2 runs (5 atoms): 83 to 85 s each on one H100."]}